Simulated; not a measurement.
{"formula": "Sc3PtAuIn3", "space_group": "P-6", "property": "Bader charges", "method": {"name": "r²SCAN, with Bader's analysis of the density", "program": "our DFT code", "known_error": "In our tests on over 100 crystals, our DFT code's and VASP's mean charges of an element differed by 0.01 e in the median, and by about 0.3 e at most, in perchlorates, where our DFT code's match a calculation with all the electrons."}, "notes": ["A Bader charge is not an oxidation state: in a salt it's usually smaller, and in an alloy it also counts how the atoms share the space.", "Our own script averages the atoms' charges, and gives any maximum of the density on a bond between two like atoms of a non-metal or metalloid to those atoms.", "Electrons between the atoms, as in an electride, count as an atom's unless the density has a maximum there.", "The values leave out spin–orbit coupling."], "values": {"mean_charges_e": {"Sc": 1.58, "Pt": -1.93, "Au": -1.58, "In": -0.41}, "mean_basin_volumes_Å3": {"Sc": 11.4, "Pt": 26.6, "Au": 27.2, "In": 25.8}}, "structure": {"cell": {"a": 7.512, "c": 3.387}, "sites": [["Sc", "3j", 0.0761, 0.3188, 0], ["Pt", "1b", 0, 0, 0.5], ["Au", "1d", "1/3", "2/3", 0.5], ["In", "3k", 0.4342, 0.3361, 0.5]], "relaxed_in": "r²SCAN", "starting_structure": "a calculated one from the Open Quantum Materials Database"}, "ground_state": {"method": "r²SCAN", "program": "our DFT code", "energy_above_hull_meV_per_atom": 0, "magnetic_order": "none"}, "run_times": {"this_property": ["Our DFT code, r²SCAN single point with Bader charges (8 atoms, 735 k-points): 37 s on 4 vCPUs (AMD EPYC)."]}}